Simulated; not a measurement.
{"material": "amorphous In₇₃Sn₂₇ oxide", "nominal_atomic_percent": {"In": 27.7, "O": 62.05, "Sn": 10.25}, "how_its_cells_were_made": "The learned potential PET-MAD-S 1.6 cooled 6 melts of about 101 atoms (starting temperature 3600 to 3900 K) at 78 to 260 K/ps, with its pressure corrected to DFT's, to 45% of their starting temperature, and then to 300 K in a few ps. VASP, in r²SCAN+rVV10 without spin, then relaxed each glass's atoms and volume at 0 K. Springs kept the hot anions from pairing. So fast a quench leaves more disorder than a real glass has, and the composition may really crystallise or unmix.", "cell": "Number 6 of 6. One cell's values scatter about the glass's.", "atoms_in_the_cell": {"In": 28, "O": 62, "Sn": 10}, "structure": {"method": "A learned potential's quench, last relaxed in r²SCAN+rVV10 by our DFT code.", "cubic_cell_side_angstrom": 10.912, "positions_angstrom": {"In": [[9.17, 5.21, 6.82], [9.23, 9.05, 5.92], [4.12, 3.77, 2.66], [5.14, 9.23, 0.11], [9.14, 6.29, 3.65], [0.58, 0.92, 2.87], [1.12, 7.39, 4.88], [8.31, 9.6, 9.37], [3.29, 0.63, 1.26], [7.45, 1.0, 0.4], [3.9, 4.79, 6.07], [0.91, 4.18, 4.57], [1.49, 8.98, 10.4], [5.51, 6.54, 2.83], [3.1, 1.53, 5.42], [3.63, 1.01, 8.76], [3.5, 9.52, 3.87], [6.68, 6.72, 8.28], [6.7, 2.91, 5.73], [9.31, 3.59, 9.34], [7.23, 6.02, 0.37], [1.22, 6.41, 8.06], [4.07, 8.45, 7.39], [1.25, 2.9, 7.65], [10.14, 6.77, 0.16], [2.15, 3.75, 10.74], [9.69, 1.45, 6.36], [6.42, 0.02, 3.36]], "O": [[0.13, 8.05, 6.65], [6.28, 1.68, 7.34], [5.72, 3.7, 4.07], [7.1, 6.37, 4.15], [10.32, 5.6, 5.26], [2.96, 2.6, 1.43], [4.89, 7.76, 9.28], [0.46, 2.98, 2.85], [2.49, 0.5, 3.61], [8.3, 10.46, 7.43], [7.95, 4.97, 8.43], [2.16, 0.63, 7.12], [8.65, 2.36, 1.5], [5.5, 7.25, 0.86], [8.89, 4.36, 3.06], [10.89, 4.62, 8.12], [4.6, 10.14, 2.06], [7.31, 9.68, 5.04], [2.01, 5.77, 6.14], [6.28, 4.72, 1.77], [8.65, 3.21, 6.37], [5.18, 8.29, 3.99], [0.77, 5.91, 3.34], [2.69, 5.28, 9.21], [10.66, 10.6, 5.96], [0.72, 5.28, 0.86], [3.29, 2.96, 7.08], [3.39, 10.37, 10.4], [3.44, 5.09, 0.92], [2.06, 8.19, 3.14], [10.84, 2.91, 10.8], [6.52, 10.44, 10.09], [7.56, 1.67, 4.25], [0.5, 10.25, 9.02], [10.84, 8.6, 1.01], [7.96, 7.58, 9.8], [2.77, 7.59, 0.41], [4.57, 10.47, 7.7], [5.78, 5.26, 9.76], [3.66, 5.8, 3.34], [9.82, 10.85, 3.19], [1.14, 0.33, 0.87], [7.53, 9.98, 1.83], [1.89, 2.02, 9.51], [6.02, 1.67, 1.9], [0.16, 7.45, 9.47], [9.04, 4.94, 0.14], [4.97, 0.28, 5.03], [2.99, 3.47, 4.48], [7.55, 2.58, 9.83], [8.65, 7.18, 1.72], [4.96, 6.68, 6.47], [2.61, 8.96, 5.75], [6.23, 8.7, 7.21], [9.82, 8.23, 4.02], [9.28, 0.06, 10.61], [4.58, 2.52, 9.79], [2.26, 8.38, 8.34], [5.75, 4.29, 7.04], [0.58, 2.48, 5.71], [8.14, 7.15, 6.56], [10.29, 1.9, 8.38]], "Sn": [[0.12, 0.98, 10.11], [7.24, 3.13, 2.74], [6.46, 7.74, 5.43], [6.04, 3.36, 8.8], [1.22, 9.77, 7.14], [4.06, 6.27, 10.33], [10.12, 3.8, 1.55], [2.17, 6.46, 2.02], [6.3, 10.7, 6.72], [9.36, 9.21, 2.22]]}}, "density": {"method": "The volume that VASP's r²SCAN+rVV10 gave after the learned potential's quench.", "known_error": "It was 4% from the measured density (root mean square) in 45 oxide glasses and dense films.", "g_per_cm3": 6.89}, "thermal_conductivity": {"method": "Calculated by the harmonic theory of Allen and Feldman, in r²SCAN+rVV10 without spin, by our plane-wave PAW DFT code. That relaxed the cell's atoms again at its volume, to 0.003 eV/Å, and found its force constants by perturbation theory, at 500 eV and Γ. They were interpolated to 4×4×4 wavevectors, with the long-ranged forces of the Born charges. A mode's diffusivity sums its couplings to the others by the heat flux, and we gave that sum's delta function a Gaussian's standard deviation of 1 meV, which is four spacings of the lower half of the modes. The modes have Bose–Einstein statistics, and the structure is frozen at every temperature. Anharmonicity, the long free paths of sound waves, any electrons' heat and a film's interfaces are left out.", "known_error": "It usually reads low, and it failed its check on films. For about 55 bulk oxide glasses at room temperature, it gave a median 0.8 of the measured value, and 0.65 to 1.1 for eight in ten. About a quarter of those were measured as diffusivities, which we multiplied by our own heat capacities. For 19 oxide and nitride films the median was 0.8 too, but that range was 0.5 to 1.6, and it predicted the changes between one laboratory's films no better than assuming none. In–Zn and In–Ga–Zn oxides read 0.45 to 0.75, and no oxide of Hf or Zr could be checked. Other temperatures are nearly unchecked, and the cold values can be much lower still, as Si₃N₄'s was at 100 K.", "at_300_k_w_per_m_k": 0.78, "along_x_y_and_z_at_300_k_w_per_m_k": [0.756, 0.792, 0.792], "by_temperature_w_per_m_k": {"100 K": 0.43, "150 K": 0.569, "200 K": 0.666, "250 K": 0.733, "300 K": 0.78, "400 K": 0.835, "500 K": 0.865, "600 K": 0.883}}, "dielectric_response": {"method": "Perturbation theory in r²SCAN+rVV10 by our DFT code, on a shifted 2×2×2 mesh, with the ions' part from the harmonic modes at Γ. One soft mode can dominate that part in a cell.", "known_error": "These weren't themselves checked against measurements. In 356 oxide cells both constants were a median 2% above those of a method in VASP, whose static constant erred by about 25% against measured oxides. That one was 1.6 to 1.8 times too high for five of nine films with much La or Zr, and only 0.4 to 0.6 of the four highest measured constants, those of Nb₂O₅, SrTa₂O₆, LaLuO₃ and a bismuth borate.", "electronic_dielectric_constant": 4.54, "static_dielectric_constant": 16.8, "mean_born_charges_e": {"In": 3.32, "O": -2.15, "Sn": 4.03}}, "notes_on_the_results": {"remarks": ["1 of the 6 melts showed Bragg peaks at first, and ended amorphous only when cooled again, faster."]}, "run_times": ["r²SCAN+rVV10 relaxation, perturbation theory with a field and Allen–Feldman sums in our DFT code (100 atoms): 790 s on 16 vCPUs (AMD EPYC)."]}